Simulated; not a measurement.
{"formula": "YCo3H2", "space_group": "R-3m", "property": "magnetic ground state among collinear orders", "method": {"name": "r²SCAN", "program": "dft", "known_error": "On metals of V to Ni other than oxides and halides in our tests, it told rightly whether a magnet has a net moment or is an antiferromagnet in 82 of 96, made strong magnets' net moments 14% too large on average, and gave moments to 13 of 22 that have no magnetic order. Its competing phases and elements may have used any of our builds. Put on one zero, their energies agreed within 0.13 meV per atom in nine of ten, but about one magnetic run in fifty ended in another state."}, "notes": ["The moments are spins alone, and a site's is that within a sphere whose radius is about 0.4 of its atom's shortest bond.", "A label such as Y1 counts that element's sites, in the structure's order.", "Moments that are too large can reverse the polarisation's sign, as they do in iron.", "In our tests r²SCAN made most magnetic metals' net moments too large, a few by over half. A weak moment can be several times too large, and even a large one may not be real.", "r²SCAN puts the magnetic metals Cr, Fe and Co too low in energy beside many of their compounds, so this crystal's energy above the hull may be too high."], "caution": "Some of these results are doubtful; see the notes after them.", "values": {"magnetic_order": "ferrimagnetic", "kind_of_order_is_decided_in_this_method": true, "net_moment_μB_per_formula_unit": 3.6, "magnetisation_T": 0.65, "site_moments_μB": {"Y1": -0.21, "Y2": -0.14, "Co1": -0.97, "Co2": 1.85, "Co3": 1.63}, "spin_polarisation_at_fermi_level_percent": -39, "list_of_orders": [{"order": "the ground state's order (spins opposed in none of the Co2–Co3 pairs at 2.33 Å, none at 2.53 Å, all of the Co1–Co3 pairs at 2.98 Å and all of the Co1–Co2 pairs at 4.74 Å)", "energy_meV_per_magnetic_atom": 0}, {"order": "spins opposed in none of the Co2–Co3 pairs at 2.33 Å, none at 2.53 Å, half of the Co1–Co3 pairs at 2.98 Å and half of the Co1–Co2 pairs at 4.74 Å", "energy_meV_per_magnetic_atom": 20}, {"order": "spins opposed in none of the Co2–Co3 pairs at 2.33 Å, all at 2.53 Å, all of the Co1–Co3 pairs at 2.98 Å and none of the Co1–Co2 pairs at 4.74 Å", "energy_meV_per_magnetic_atom": 66}, {"order": "spins opposed in all of the Co2–Co3 pairs at 2.33 Å, none at 2.53 Å, all of the Co1–Co3 pairs at 2.98 Å and all of the Co1–Co2 pairs at 4.74 Å", "energy_meV_per_magnetic_atom": 130}]}, "structure": {"cell": {"a": 4.927, "c": 27.603}, "sites": [["Y", "3a", 0, 0, 0], ["Y", "6c", 0, 0, 0.129], ["Co", "3b", 0, 0, 0.5], ["Co", "6c", 0, 0, 0.3283], ["Co", "18h", 0.164, 0.836, 0.4047], ["H", "18h", 0.1648, 0.8352, 0.4674]], "relaxed_in": "r²SCAN", "starting_structure": "a calculated one from the Materials Project"}, "measured": ["The measured magnetic order is ferromagnetic, at 50 K, by neutron diffraction, on a powder of the deuteride (Liu et al., Physical Review B, 2007).", "A real order can be non-collinear, or repeat over a longer distance than any of the few arrangements that are calculated."], "ground_state": {"method": "r²SCAN", "program": "dft", "energy_above_hull_meV_per_atom": 201}, "notes_on_the_results": {"notes": ["By their coarse meshes of k-points, the list's energies can be several meV off.", "The polarisation is averaged over about 0.1 eV, and is negative since it favours the minority spin.", "Spins are parallel out to 2.86 Å, and opposed in all of the Co1–Co3 pairs at 2.98 Å and in none of the Co3–Co3 pairs at 3.94 Å.", "This is the lowest state found from 53 collinear starts. The list's distances and energies, per Co, are from rougher runs with fewer k-points, on the structure relaxed from parallel spins. Some spins of a parallel start turned over by themselves, so there is no relaxed parallel state to compare with. The list leaves out further states, from +85 up."]}}